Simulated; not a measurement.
{"material": "amorphous La₀.₆Si₀.₄O₁.₀₃N₀.₄₄ on GaN", "family": "amorphous insulators on GaN and silicon carbide", "design": {"channel": "GaN", "host": "La", "guest": "Si", "share": 0.4, "nitrogen": 0.3}, "what": "one periodic stack of amorphous La₀.₆Si₀.₄O₁.₀₃N₀.₄₄ and GaN(0001), with two interfaces", "formula": "Ga120La27H18N143O51Si18", "method": "Quenched from the melt with the learned potential PET-MAD, and partly relaxed in r²SCAN with the channel's inner planes held. The barriers use this stack's line-up, HSE06 edges for the channel, and dielectric-dependent PBE0 edges for the vibrating glass. The channel is two mirrored halves, whose backs are capped with hydrogen and face each other across a gap.", "check_against_measurements": {"summary": "Barriers for holes were compared with 18 photoemission values from three groups, mostly of simple oxides on GaN. A change of insulator within one group's values was 0.63 eV off, against 1.03 eV for predicting no change, but among the metal oxides alone it was hardly better than predicting no change. Barriers for electrons failed the same check (1.6 eV off, no better than no change), and oxynitrides, the interface's own dipole and the other properties are unchecked.", "properties": {"barrier for holes": {"bar": "missed, with an error in a change of 0.63 eV, where 0.5 was allowed and predicting no change gives 1.03", "least_change_taken_as_resolved": "0.65 eV"}}, "failed": {"barrier for electrons": "an error in a change of 1.63 eV, against a bar of 0.50 and 1.60 for predicting no change"}}, "known_limit": "Against 12 measured cases on GaN and SiC, ten of this method's conduction edges were within about 0.8 eV, as often high as low. MgO's was about 3 eV too low, and that of an oxide of Al and Ti 1.5 eV too high. So a change in the barrier for electrons between insulators was no better than predicting none.", "caveats": ["By our own rule, a cell is partly crystallised if its cations' strongest Bragg peak is over half a perfect crystal's. Glassy ones have 0.15 to 0.4 of it, and some lie between.", "The hybrid's gaps of these glasses can miss those of real films by about 2 eV either way. Silica's is 9.9 eV against a measured 8.9 (Afanas'ev and Stesmans, 2000), and MgO's barriers on GaN are 2.3 eV for holes and 0.1 for electrons, against a measured 1.2 and 2.8 (Supardan and colleagues, 2019)."], "against_photoemission": "This very pair wasn't compared. In the check's La₂O₃ on GaN, the barrier for holes is 0.97 eV below one group's measured value. Nitrogen moves the valence edge, and this design may miss by another amount.", "quench_ps": 13.8, "partly_crystallised": false, "strongest_bragg_peak_of_the_cations": 0.201, "barriers_ev": {"electrons": 2.326, "holes": -1.069}, "r2scan_gap_at_one_k_point_ev": 0.465, "largest_force_left_ev_angstrom": 0.093, "structure_from_learned_potential": {"lattice_angstrom": [[9.567, 5.524, 0.0], [-9.567, 5.524, 0.0], [0.0, 0.0, 47.856]], "sites_fractional": [["Ga", 0.9981, 0.4974, 0.5868], ["Ga", 0.1642, 0.8311, 0.583], ["Ga", 0.007, 0.0028, 0.5871], ["Ga", 0.1681, 0.3259, 0.5882], ["Ga", 0.3306, 0.662, 0.5848], ["Ga", 0.3411, 0.172, 0.5852], ["Ga", 0.5004, 0.5018, 0.5869], ["Ga", 0.6663, 0.8328, 0.5888], ["Ga", 0.5048, 0.0031, 0.5768], ["Ga", 0.6675, 0.339, 0.5856], ["Ga", 0.8355, 0.6694, 0.5851], ["Ga", 0.8359, 0.1686, 0.5881], ["N", 0.1653, 0.6632, 0.573], ["N", 0.3348, 0.9995, 0.5724], ["N", 0.1709, 0.1653, 0.5719], ["N", 0.331, 0.4959, 0.5733], ["N", 0.5002, 0.8322, 0.5727], ["N", 0.5038, 0.3397, 0.572], ["N", 0.6674, 0.6693, 0.5736], ["N", 0.8338, 0.9997, 0.5757], ["N", 0.6714, 0.1708, 0.5722], ["N", 0.8356, 0.5028, 0.5725], ["N", 0.0006, 0.835, 0.5714], ["N", 0.0034, 0.332, 0.5741], ["Ga", 0.1658, 0.665, 0.5316], ["Ga", 0.3315, 0.0005, 0.5305], ["Ga", 0.1666, 0.1667, 0.5318], ["Ga", 0.3325, 0.4977, 0.5322], ["Ga", 0.5005, 0.8308, 0.5309], ["Ga", 0.5007, 0.3348, 0.5316], ["Ga", 0.6666, 0.6668, 0.5323], ["Ga", 0.8336, 0.9999, 0.5331], ["Ga", 0.6704, 0.1701, 0.5308], ["Ga", 0.8341, 0.5009, 0.5318], ["Ga", 0.9991, 0.8339, 0.5312], ["Ga", 0.0013, 0.3333, 0.5327], ["N", 0.0, 0.5, 0.5186], ["N", 0.1667, 0.8333, 0.5186], ["N", 0.0, 0.0, 0.5186], ["N", 0.1667, 0.3333, 0.5186], ["N", 0.3333, 0.6667, 0.5186], ["N", 0.3333, 0.1667, 0.5186], ["N", 0.5, 0.5, 0.5186], ["N", 0.6667, 0.8333, 0.5186], ["N", 0.5, 0.0, 0.5186], ["N", 0.6667, 0.3333, 0.5186], ["N", 0.8333, 0.6667, 0.5186], ["N", 0.8333, 0.1667, 0.5186], ["Ga", 0.0, 0.5, 0.4777], ["Ga", 0.1667, 0.8333, 0.4777], ["Ga", 0.0, 0.0, 0.4777], ["Ga", 0.1667, 0.3333, 0.4777], ["Ga", 0.3333, 0.6667, 0.4777], ["Ga", 0.3333, 0.1667, 0.4777], ["Ga", 0.5, 0.5, 0.4777], ["Ga", 0.6667, 0.8333, 0.4777], ["Ga", 0.5, 0.0, 0.4777], ["Ga", 0.6667, 0.3333, 0.4777], ["Ga", 0.8333, 0.6667, 0.4777], ["Ga", 0.8333, 0.1667, 0.4777], ["N", 0.1667, 0.6667, 0.4644], ["N", 0.3333, 1.0, 0.4644], ["N", 0.1667, 0.1667, 0.4644], ["N", 0.3333, 0.5, 0.4644], ["N", 0.5, 0.8333, 0.4644], ["N", 0.5, 0.3333, 0.4644], ["N", 0.6667, 0.6667, 0.4644], ["N", 0.8333, 1.0, 0.4644], ["N", 0.6667, 0.1667, 0.4644], ["N", 0.8333, 0.5, 0.4644], ["N", 0.0, 0.8333, 0.4644], ["N", 1.0, 0.3333, 0.4644], ["Ga", 0.1667, 0.6667, 0.4235], ["Ga", 0.3333, 1.0, 0.4235], ["Ga", 0.1667, 0.1667, 0.4235], ["Ga", 0.3333, 0.5, 0.4235], ["Ga", 0.5, 0.8333, 0.4235], ["Ga", 0.5, 0.3333, 0.4235], ["Ga", 0.6667, 0.6667, 0.4235], ["Ga", 0.8333, 1.0, 0.4235], ["Ga", 0.6667, 0.1667, 0.4235], ["Ga", 0.8333, 0.5, 0.4235], ["Ga", 0.0, 0.8333, 0.4235], ["Ga", 1.0, 0.3333, 0.4235], ["N", 0.0, 0.5, 0.4101], ["N", 0.1667, 0.8333, 0.4101], ["N", 0.0, 0.0, 0.4101], ["N", 0.1667, 0.3333, 0.4101], ["N", 0.3333, 0.6667, 0.4101], ["N", 0.3333, 0.1667, 0.4101], ["N", 0.5, 0.5, 0.4101], ["N", 0.6667, 0.8333, 0.4101], ["N", 0.5, 0.0, 0.4101], ["N", 0.6667, 0.3333, 0.4101], ["N", 0.8333, 0.6667, 0.4101], ["N", 0.8333, 0.1667, 0.4101], ["Ga", 0.0, 0.5, 0.3692], ["Ga", 0.1667, 0.8333, 0.3692], ["Ga", 0.0, 0.0, 0.3692], ["Ga", 0.1667, 0.3333, 0.3692], ["Ga", 0.3333, 0.6667, 0.3692], ["Ga", 0.3333, 0.1667, 0.3692], ["Ga", 0.5, 0.5, 0.3692], ["Ga", 0.6667, 0.8333, 0.3692], ["Ga", 0.5, 0.0, 0.3692], ["Ga", 0.6667, 0.3333, 0.3692], ["Ga", 0.8333, 0.6667, 0.3692], ["Ga", 0.8333, 0.1667, 0.3692], ["N", 0.1667, 0.6667, 0.3558], ["N", 0.3333, 1.0, 0.3558], ["N", 0.1667, 0.1667, 0.3558], ["N", 0.3333, 0.5, 0.3558], ["N", 0.5, 0.8333, 0.3558], ["N", 0.5, 0.3333, 0.3558], ["N", 0.6667, 0.6667, 0.3558], ["N", 0.8333, 1.0, 0.3558], ["N", 0.6667, 0.1667, 0.3558], ["N", 0.8333, 0.5, 0.3558], ["N", 0.0, 0.8333, 0.3558], ["N", 1.0, 0.3333, 0.3558], ["H", 0.3333, 1.0, 0.3345], ["H", 0.1667, 0.1667, 0.3345], ["H", 0.3333, 0.5, 0.3345], ["H", 0.5, 0.8333, 0.3345], ["H", 0.6667, 0.6667, 0.3345], ["H", 0.6667, 0.1667, 0.3345], ["H", 0.8333, 0.5, 0.3345], ["H", 0.0, 0.8333, 0.3345], ["H", 1.0, 0.3333, 0.3345], ["Ga", 0.9969, 0.496, 0.9988], ["Ga", 0.164, 0.8331, 0.999], ["Ga", 0.0051, 0.9974, 0.9971], ["Ga", 0.1673, 0.3291, 0.001], ["Ga", 0.3289, 0.6665, 0.016], ["Ga", 0.3483, 0.1663, 0.0004], ["Ga", 0.4941, 0.5025, 0.001], ["Ga", 0.6587, 0.8386, 0.9985], ["Ga", 0.4958, 0.0166, 0.0006], ["Ga", 0.6471, 0.3127, 0.9993], ["Ga", 0.8323, 0.6634, 0.999], ["Ga", 0.841, 0.1646, 0.0001], ["N", 0.1588, 0.6634, 0.0146], ["N", 0.3243, 0.9928, 0.0155], ["N", 0.174, 0.1634, 0.013], ["N", 0.3291, 0.498, 0.0159], ["N", 0.4948, 0.8409, 0.0141], ["N", 0.5004, 0.3411, 0.0145], ["N", 0.6654, 0.6706, 0.011], ["N", 0.8343, 0.9956, 0.0125], ["N", 0.675, 0.1644, 0.0139], ["N", 0.8233, 0.489, 0.0109], ["N", 0.9961, 0.8294, 0.013], ["N", 0.0015, 0.334, 0.0133], ["Ga", 0.1597, 0.6667, 0.056], ["Ga", 0.3316, 0.9987, 0.0552], ["Ga", 0.1674, 0.1645, 0.0538], ["Ga", 0.3328, 0.4944, 0.0567], ["Ga", 0.5056, 0.8401, 0.0558], ["Ga", 0.5001, 0.3337, 0.0549], ["Ga", 0.6675, 0.6677, 0.0533], ["Ga", 0.8348, 0.9999, 0.0535], ["Ga", 0.669, 0.1672, 0.0547], ["Ga", 0.8311, 0.4981, 0.0532], ["Ga", 0.9994, 0.834, 0.0537], ["Ga", 1.0, 0.3336, 0.0542], ["N", 0.0, 0.5, 0.0676], ["N", 0.1667, 0.8333, 0.0676], ["N", 0.0, 0.0, 0.0676], ["N", 0.1667, 0.3333, 0.0676], ["N", 0.3333, 0.6667, 0.0676], ["N", 0.3333, 0.1667, 0.0676], ["N", 0.5, 0.5, 0.0676], ["N", 0.6667, 0.8333, 0.0676], ["N", 0.5, 0.0, 0.0676], ["N", 0.6667, 0.3333, 0.0676], ["N", 0.8333, 0.6667, 0.0676], ["N", 0.8333, 0.1667, 0.0676], ["Ga", 0.0, 0.5, 0.1085], ["Ga", 0.1667, 0.8333, 0.1085], ["Ga", 0.0, 0.0, 0.1085], ["Ga", 0.1667, 0.3333, 0.1085], ["Ga", 0.3333, 0.6667, 0.1085], ["Ga", 0.3333, 0.1667, 0.1085], ["Ga", 0.5, 0.5, 0.1085], ["Ga", 0.6667, 0.8333, 0.1085], ["Ga", 0.5, 0.0, 0.1085], ["Ga", 0.6667, 0.3333, 0.1085], ["Ga", 0.8333, 0.6667, 0.1085], ["Ga", 0.8333, 0.1667, 0.1085], ["N", 0.1667, 0.6667, 0.1219], ["N", 0.3333, 1.0, 0.1219], ["N", 0.1667, 0.1667, 0.1219], ["N", 0.3333, 0.5, 0.1219], ["N", 0.5, 0.8333, 0.1219], ["N", 0.5, 0.3333, 0.1219], ["N", 0.6667, 0.6667, 0.1219], ["N", 0.8333, 1.0, 0.1219], ["N", 0.6667, 0.1667, 0.1219], ["N", 0.8333, 0.5, 0.1219], ["N", 0.0, 0.8333, 0.1219], ["N", 1.0, 0.3333, 0.1219], ["Ga", 0.1667, 0.6667, 0.1628], ["Ga", 0.3333, 1.0, 0.1628], ["Ga", 0.1667, 0.1667, 0.1628], ["Ga", 0.3333, 0.5, 0.1628], ["Ga", 0.5, 0.8333, 0.1628], ["Ga", 0.5, 0.3333, 0.1628], ["Ga", 0.6667, 0.6667, 0.1628], ["Ga", 0.8333, 1.0, 0.1628], ["Ga", 0.6667, 0.1667, 0.1628], ["Ga", 0.8333, 0.5, 0.1628], ["Ga", 0.0, 0.8333, 0.1628], ["Ga", 1.0, 0.3333, 0.1628], ["N", 0.0, 0.5, 0.1762], ["N", 0.1667, 0.8333, 0.1762], ["N", 0.0, 0.0, 0.1762], ["N", 0.1667, 0.3333, 0.1762], ["N", 0.3333, 0.6667, 0.1762], ["N", 0.3333, 0.1667, 0.1762], ["N", 0.5, 0.5, 0.1762], ["N", 0.6667, 0.8333, 0.1762], ["N", 0.5, 0.0, 0.1762], ["N", 0.6667, 0.3333, 0.1762], ["N", 0.8333, 0.6667, 0.1762], ["N", 0.8333, 0.1667, 0.1762], ["Ga", 0.0, 0.5, 0.2171], ["Ga", 0.1667, 0.8333, 0.2171], ["Ga", 0.0, 0.0, 0.2171], ["Ga", 0.1667, 0.3333, 0.2171], ["Ga", 0.3333, 0.6667, 0.2171], ["Ga", 0.3333, 0.1667, 0.2171], ["Ga", 0.5, 0.5, 0.2171], ["Ga", 0.6667, 0.8333, 0.2171], ["Ga", 0.5, 0.0, 0.2171], ["Ga", 0.6667, 0.3333, 0.2171], ["Ga", 0.8333, 0.6667, 0.2171], ["Ga", 0.8333, 0.1667, 0.2171], ["N", 0.1667, 0.6667, 0.2305], ["N", 0.3333, 1.0, 0.2305], ["N", 0.1667, 0.1667, 0.2305], ["N", 0.3333, 0.5, 0.2305], ["N", 0.5, 0.8333, 0.2305], ["N", 0.5, 0.3333, 0.2305], ["N", 0.6667, 0.6667, 0.2305], ["N", 0.8333, 1.0, 0.2305], ["N", 0.6667, 0.1667, 0.2305], ["N", 0.8333, 0.5, 0.2305], ["N", 0.0, 0.8333, 0.2305], ["N", 1.0, 0.3333, 0.2305], ["H", 0.3333, 1.0, 0.2518], ["H", 0.1667, 0.1667, 0.2518], ["H", 0.3333, 0.5, 0.2518], ["H", 0.5, 0.8333, 0.2518], ["H", 0.6667, 0.6667, 0.2518], ["H", 0.6667, 0.1667, 0.2518], ["H", 0.8333, 0.5, 0.2518], ["H", 0.0, 0.8333, 0.2518], ["H", 1.0, 0.3333, 0.2518], ["O", 0.8106, 0.112, 0.7156], ["Si", 0.6149, 0.2966, 0.7532], ["O", 0.6692, 0.7556, 0.7721], ["La", 0.8704, 0.2276, 0.7591], ["N", 0.2932, 0.5224, 0.9231], ["N", 0.4376, 0.6788, 0.7268], ["Si", 0.0183, 0.8374, 0.6348], ["La", 0.3402, 0.6991, 0.9537], ["N", 0.6709, 0.3372, 0.6249], ["La", 0.6387, 0.1644, 0.6984], ["Si", 0.904, 0.513, 0.737], ["N", 0.1665, 0.8215, 0.9597], ["La", 0.7821, 0.8484, 0.9299], ["La", 0.1072, 0.8536, 0.7117], ["N", 0.16, 0.3171, 0.962], ["O", 0.4371, 0.0587, 0.9002], ["O", 0.932, 0.9229, 0.8888], ["La", 0.1625, 0.3752, 0.8299], ["Si", 0.0481, 0.6736, 0.7897], ["La", 0.721, 0.0259, 0.8567], ["N", 0.3593, 0.1829, 0.6244], ["O", 0.3679, 0.0119, 0.816], ["O", 0.9444, 0.064, 0.7656], ["La", 0.9397, 0.7142, 0.866], ["O", 0.7029, 0.6234, 0.8448], ["La", 0.0307, 0.4616, 0.9019], ["O", 0.4504, 0.5058, 0.9638], ["N", 0.2785, 0.7566, 0.6871], ["O", 0.0093, 0.8002, 0.6673], ["Si", 0.0149, 0.6781, 0.9486], ["N", 0.8265, 0.3605, 0.6714], ["Si", 0.7287, 0.3451, 0.878], ["O", 0.862, 0.6622, 0.9598], ["La", 0.3777, 0.1508, 0.8515], ["O", 0.9929, 0.1534, 0.86], ["O", 0.5613, 0.9036, 0.6912], ["O", 0.5338, 0.3514, 0.6706], ["O", 0.454, 0.6469, 0.6705], ["N", 0.935, 0.6209, 0.7096], ["O", 0.288, 0.4298, 0.7887], ["O", 0.4999, 0.5326, 0.6254], ["O", 0.9284, 0.2473, 0.8098], ["O", 0.226, 0.8591, 0.8739], ["O", 0.8707, 0.1652, 0.9605], ["Si", 0.38, 0.8992, 0.8872], ["Si", 0.0365, 0.0929, 0.8863], ["La", 0.714, 0.5962, 0.7928], ["O", 0.6536, 0.9791, 0.7675], ["Si", 0.3114, 0.4056, 0.9429], ["O", 0.2074, 0.5488, 0.8651], ["Si", 0.4249, 0.7451, 0.6962], ["O", 0.7359, 0.9089, 0.8163], ["La", 0.6432, 0.0986, 0.9325], ["N", 0.5915, 0.3798, 0.8774], ["O", 0.0326, 0.4708, 0.7367], ["O", 0.003, 0.6608, 0.9149], ["O", 0.6363, 0.6383, 0.9106], ["N", 0.999, 0.7568, 0.8153], ["O", 0.1858, 0.234, 0.7374], ["O", 0.5086, 0.1091, 0.6564], ["La", 0.2479, 0.0455, 0.9304], ["La", 0.9747, 0.122, 0.6763], ["O", 0.1932, 0.1151, 0.8864], ["O", 0.0184, 0.1779, 0.9144], ["La", 0.2619, 0.5847, 0.7613], ["O", 0.6185, 0.8116, 0.627], ["N", 0.7553, 0.3176, 0.9123], ["O", 0.1419, 0.0128, 0.7637], ["O", 0.7079, 0.9783, 0.9047], ["La", 0.6131, 0.4377, 0.9264], ["O", 0.6614, 0.2409, 0.7818], ["Si", 0.0178, 0.1694, 0.9492], ["O", 0.6073, 0.8487, 0.9619], ["Si", 0.4842, 0.6618, 0.6366], ["O", 0.8672, 0.7074, 0.6235], ["N", 0.7561, 0.3542, 0.7324], ["O", 0.3758, 0.8137, 0.9157], ["Si", 0.6273, 0.8554, 0.7901], ["N", 0.8862, 0.4784, 0.8653], ["O", 0.15, 0.8205, 0.6222], ["La", 0.3391, 0.2614, 0.7777], ["N", 0.0168, 0.0188, 0.9575], ["O", 0.3461, 0.6675, 0.624], ["O", 0.1679, 0.2788, 0.6258], ["O", 0.4192, 0.4617, 0.8542], ["N", 0.2007, 0.1507, 0.6729], ["La", 0.0024, 0.9859, 0.8068], ["N", 0.4929, 0.1587, 0.9721], ["La", 0.8424, 0.3867, 0.8174], ["Si", 0.5129, 0.2496, 0.6434], ["O", 0.5515, 0.3794, 0.821], ["O", 0.2101, 0.1716, 0.8202], ["O", 0.3601, 0.2975, 0.9306], ["Si", 0.8189, 0.3305, 0.6368], ["O", 0.6833, 0.2143, 0.8555], ["La", 0.3331, 0.3507, 0.6959], ["N", 0.0489, 0.001, 0.6261], ["O", 0.0251, 0.5391, 0.9603], ["O", 0.8228, 0.19, 0.6265], ["O", 0.4611, 0.7832, 0.7978], ["N", 0.4714, 0.8642, 0.8637], ["La", 0.4386, 0.6391, 0.8837], ["N", 0.8988, 0.5753, 0.7701], ["O", 0.964, 0.4714, 0.6251], ["N", 0.0975, 0.5606, 0.8058], ["O", 0.1264, 0.3482, 0.6882], ["N", 0.4711, 0.1562, 0.7393], ["N", 0.9721, 0.9672, 0.7157], ["La", 0.2762, 0.7668, 0.8311], ["Si", 0.5688, 0.4671, 0.8501], ["La", 0.4312, 0.9852, 0.7725], ["O", 0.1929, 0.7738, 0.7703], ["La", 0.0737, 0.5128, 0.6825], ["O", 0.5739, 0.4171, 0.7616], ["Si", 0.0606, 0.0705, 0.7429], ["La", 0.711, 0.8738, 0.7272], ["Si", 0.2024, 0.1566, 0.6377], ["La", 0.362, 0.8796, 0.6469], ["La", 0.7796, 0.5519, 0.6692]]}, "structure_after_r2scan": {"lattice_angstrom": [[9.567, 5.524, 0.0], [-9.567, 5.524, 0.0], [0.0, 0.0, 47.856]], "sites_fractional": [["Ga", 0.9975, 0.4971, 0.5871], ["Ga", 0.1653, 0.8319, 0.5819], ["Ga", 0.008, 0.0026, 0.588], ["Ga", 0.1677, 0.3263, 0.5882], ["Ga", 0.3308, 0.6652, 0.5852], ["Ga", 0.3405, 0.1725, 0.5857], ["Ga", 0.4994, 0.5032, 0.5873], ["Ga", 0.668, 0.8335, 0.5886], ["Ga", 0.5047, 0.0025, 0.5782], ["Ga", 0.6662, 0.339, 0.586], ["Ga", 0.8373, 0.6706, 0.5868], ["Ga", 0.8357, 0.1685, 0.588], ["N", 0.1647, 0.6624, 0.5724], ["N", 0.3362, 0.0012, 0.5719], ["N", 0.1707, 0.1652, 0.5719], ["N", 0.3303, 0.4978, 0.5733], ["N", 0.5017, 0.833, 0.5723], ["N", 0.5031, 0.341, 0.5721], ["N", 0.6693, 0.6692, 0.5738], ["N", 0.8355, 0.0006, 0.5753], ["N", 0.6706, 0.1706, 0.5721], ["N", 0.8351, 0.5038, 0.5727], ["N", 0.9994, 0.8349, 0.5714], ["N", 0.0032, 0.3322, 0.5737], ["Ga", 0.1657, 0.6644, 0.5318], ["Ga", 0.3325, 0.001, 0.5308], ["Ga", 0.1665, 0.1665, 0.5322], ["Ga", 0.3323, 0.498, 0.5326], ["Ga", 0.5007, 0.8314, 0.5313], ["Ga", 0.5007, 0.3352, 0.532], ["Ga", 0.6672, 0.6667, 0.5329], ["Ga", 0.834, 0.0001, 0.5335], ["Ga", 0.6698, 0.1696, 0.5313], ["Ga", 0.8341, 0.5015, 0.5324], ["Ga", 0.9982, 0.8337, 0.5315], ["Ga", 0.0014, 0.3333, 0.533], ["N", 0.0, 0.5, 0.5186], ["N", 0.1667, 0.8333, 0.5186], ["N", 0.0, 0.0, 0.5186], ["N", 0.1667, 0.3333, 0.5186], ["N", 0.3333, 0.6667, 0.5186], ["N", 0.3333, 0.1667, 0.5186], ["N", 0.5, 0.5, 0.5186], ["N", 0.6667, 0.8333, 0.5186], ["N", 0.5, 0.0, 0.5186], ["N", 0.6667, 0.3333, 0.5186], ["N", 0.8333, 0.6667, 0.5186], ["N", 0.8333, 0.1667, 0.5186], ["Ga", 0.0, 0.5, 0.4777], ["Ga", 0.1667, 0.8333, 0.4777], ["Ga", 0.0, 0.0, 0.4777], ["Ga", 0.1667, 0.3333, 0.4777], ["Ga", 0.3333, 0.6667, 0.4777], ["Ga", 0.3333, 0.1667, 0.4777], ["Ga", 0.5, 0.5, 0.4777], ["Ga", 0.6667, 0.8333, 0.4777], ["Ga", 0.5, 0.0, 0.4777], ["Ga", 0.6667, 0.3333, 0.4777], ["Ga", 0.8333, 0.6667, 0.4777], ["Ga", 0.8333, 0.1667, 0.4777], ["N", 0.1667, 0.6667, 0.4644], ["N", 0.3333, 1.0, 0.4644], ["N", 0.1667, 0.1667, 0.4644], ["N", 0.3333, 0.5, 0.4644], ["N", 0.5, 0.8333, 0.4644], ["N", 0.5, 0.3333, 0.4644], ["N", 0.6667, 0.6667, 0.4644], ["N", 0.8333, 1.0, 0.4644], ["N", 0.6667, 0.1667, 0.4644], ["N", 0.8333, 0.5, 0.4644], ["N", 0.0, 0.8333, 0.4644], ["N", 1.0, 0.3333, 0.4644], ["Ga", 0.1667, 0.6667, 0.4235], ["Ga", 0.3333, 1.0, 0.4235], ["Ga", 0.1667, 0.1667, 0.4235], ["Ga", 0.3333, 0.5, 0.4235], ["Ga", 0.5, 0.8333, 0.4235], ["Ga", 0.5, 0.3333, 0.4235], ["Ga", 0.6667, 0.6667, 0.4235], ["Ga", 0.8333, 1.0, 0.4235], ["Ga", 0.6667, 0.1667, 0.4235], ["Ga", 0.8333, 0.5, 0.4235], ["Ga", 0.0, 0.8333, 0.4235], ["Ga", 1.0, 0.3333, 0.4235], ["N", 0.0, 0.5, 0.4101], ["N", 0.1667, 0.8333, 0.4101], ["N", 0.0, 0.0, 0.4101], ["N", 0.1667, 0.3333, 0.4101], ["N", 0.3333, 0.6667, 0.4101], ["N", 0.3333, 0.1667, 0.4101], ["N", 0.5, 0.5, 0.4101], ["N", 0.6667, 0.8333, 0.4101], ["N", 0.5, 0.0, 0.4101], ["N", 0.6667, 0.3333, 0.4101], ["N", 0.8333, 0.6667, 0.4101], ["N", 0.8333, 0.1667, 0.4101], ["Ga", 0.0, 0.5, 0.3692], ["Ga", 0.1667, 0.8333, 0.3692], ["Ga", 0.0, 0.0, 0.3692], ["Ga", 0.1667, 0.3333, 0.3692], ["Ga", 0.3333, 0.6667, 0.3692], ["Ga", 0.3333, 0.1667, 0.3692], ["Ga", 0.5, 0.5, 0.3692], ["Ga", 0.6667, 0.8333, 0.3692], ["Ga", 0.5, 0.0, 0.3692], ["Ga", 0.6667, 0.3333, 0.3692], ["Ga", 0.8333, 0.6667, 0.3692], ["Ga", 0.8333, 0.1667, 0.3692], ["N", 0.1667, 0.6667, 0.3558], ["N", 0.3333, 1.0, 0.3558], ["N", 0.1667, 0.1667, 0.3558], ["N", 0.3333, 0.5, 0.3558], ["N", 0.5, 0.8333, 0.3558], ["N", 0.5, 0.3333, 0.3558], ["N", 0.6667, 0.6667, 0.3558], ["N", 0.8333, 1.0, 0.3558], ["N", 0.6667, 0.1667, 0.3558], ["N", 0.8333, 0.5, 0.3558], ["N", 0.0, 0.8333, 0.3558], ["N", 1.0, 0.3333, 0.3558], ["H", 0.3333, 1.0, 0.3345], ["H", 0.1667, 0.1667, 0.3345], ["H", 0.3333, 0.5, 0.3345], ["H", 0.5, 0.8333, 0.3345], ["H", 0.6667, 0.6667, 0.3345], ["H", 0.6667, 0.1667, 0.3345], ["H", 0.8333, 0.5, 0.3345], ["H", 0.0, 0.8333, 0.3345], ["H", 1.0, 0.3333, 0.3345], ["Ga", 0.9964, 0.4955, 0.9988], ["Ga", 0.1636, 0.8342, 0.9984], ["Ga", 0.006, 0.9996, 0.9967], ["Ga", 0.1671, 0.3299, 0.0004], ["Ga", 0.3289, 0.6673, 0.0148], ["Ga", 0.351, 0.1671, 0.999], ["Ga", 0.4942, 0.5026, 0.0006], ["Ga", 0.6592, 0.8399, 0.9986], ["Ga", 0.4977, 0.0186, 0.9998], ["Ga", 0.6479, 0.3125, 0.9989], ["Ga", 0.8324, 0.6643, 0.9991], ["Ga", 0.841, 0.1648, 0.9995], ["N", 0.1587, 0.6639, 0.0145], ["N", 0.3252, 0.9936, 0.0151], ["N", 0.1759, 0.1654, 0.0126], ["N", 0.3291, 0.4988, 0.0157], ["N", 0.4949, 0.8413, 0.0142], ["N", 0.5008, 0.3416, 0.0144], ["N", 0.6651, 0.6709, 0.0113], ["N", 0.8349, 0.9968, 0.0127], ["N", 0.6764, 0.1648, 0.0142], ["N", 0.8238, 0.4899, 0.0113], ["N", 0.9964, 0.8309, 0.013], ["N", 0.0013, 0.334, 0.0134], ["Ga", 0.16, 0.6668, 0.0555], ["Ga", 0.3317, 0.999, 0.0547], ["Ga", 0.1681, 0.1648, 0.0531], ["Ga", 0.3326, 0.4948, 0.0562], ["Ga", 0.505, 0.8399, 0.0554], ["Ga", 0.4999, 0.3336, 0.0545], ["Ga", 0.6675, 0.6678, 0.0531], ["Ga", 0.835, 0.0002, 0.0533], ["Ga", 0.6692, 0.1672, 0.0544], ["Ga", 0.8307, 0.4978, 0.0529], ["Ga", 0.9995, 0.8343, 0.0534], ["Ga", 0.9997, 0.3334, 0.0539], ["N", 0.0, 0.5, 0.0676], ["N", 0.1667, 0.8333, 0.0676], ["N", 0.0, 0.0, 0.0676], ["N", 0.1667, 0.3333, 0.0676], ["N", 0.3333, 0.6667, 0.0676], ["N", 0.3333, 0.1667, 0.0676], ["N", 0.5, 0.5, 0.0676], ["N", 0.6667, 0.8333, 0.0676], ["N", 0.5, 0.0, 0.0676], ["N", 0.6667, 0.3333, 0.0676], ["N", 0.8333, 0.6667, 0.0676], ["N", 0.8333, 0.1667, 0.0676], ["Ga", 0.0, 0.5, 0.1085], ["Ga", 0.1667, 0.8333, 0.1085], ["Ga", 0.0, 0.0, 0.1085], ["Ga", 0.1667, 0.3333, 0.1085], ["Ga", 0.3333, 0.6667, 0.1085], ["Ga", 0.3333, 0.1667, 0.1085], ["Ga", 0.5, 0.5, 0.1085], ["Ga", 0.6667, 0.8333, 0.1085], ["Ga", 0.5, 0.0, 0.1085], ["Ga", 0.6667, 0.3333, 0.1085], ["Ga", 0.8333, 0.6667, 0.1085], ["Ga", 0.8333, 0.1667, 0.1085], ["N", 0.1667, 0.6667, 0.1219], ["N", 0.3333, 1.0, 0.1219], ["N", 0.1667, 0.1667, 0.1219], ["N", 0.3333, 0.5, 0.1219], ["N", 0.5, 0.8333, 0.1219], ["N", 0.5, 0.3333, 0.1219], ["N", 0.6667, 0.6667, 0.1219], ["N", 0.8333, 1.0, 0.1219], ["N", 0.6667, 0.1667, 0.1219], ["N", 0.8333, 0.5, 0.1219], ["N", 0.0, 0.8333, 0.1219], ["N", 1.0, 0.3333, 0.1219], ["Ga", 0.1667, 0.6667, 0.1628], ["Ga", 0.3333, 1.0, 0.1628], ["Ga", 0.1667, 0.1667, 0.1628], ["Ga", 0.3333, 0.5, 0.1628], ["Ga", 0.5, 0.8333, 0.1628], ["Ga", 0.5, 0.3333, 0.1628], ["Ga", 0.6667, 0.6667, 0.1628], ["Ga", 0.8333, 1.0, 0.1628], ["Ga", 0.6667, 0.1667, 0.1628], ["Ga", 0.8333, 0.5, 0.1628], ["Ga", 0.0, 0.8333, 0.1628], ["Ga", 1.0, 0.3333, 0.1628], ["N", 0.0, 0.5, 0.1762], ["N", 0.1667, 0.8333, 0.1762], ["N", 0.0, 0.0, 0.1762], ["N", 0.1667, 0.3333, 0.1762], ["N", 0.3333, 0.6667, 0.1762], ["N", 0.3333, 0.1667, 0.1762], ["N", 0.5, 0.5, 0.1762], ["N", 0.6667, 0.8333, 0.1762], ["N", 0.5, 0.0, 0.1762], ["N", 0.6667, 0.3333, 0.1762], ["N", 0.8333, 0.6667, 0.1762], ["N", 0.8333, 0.1667, 0.1762], ["Ga", 0.0, 0.5, 0.2171], ["Ga", 0.1667, 0.8333, 0.2171], ["Ga", 0.0, 0.0, 0.2171], ["Ga", 0.1667, 0.3333, 0.2171], ["Ga", 0.3333, 0.6667, 0.2171], ["Ga", 0.3333, 0.1667, 0.2171], ["Ga", 0.5, 0.5, 0.2171], ["Ga", 0.6667, 0.8333, 0.2171], ["Ga", 0.5, 0.0, 0.2171], ["Ga", 0.6667, 0.3333, 0.2171], ["Ga", 0.8333, 0.6667, 0.2171], ["Ga", 0.8333, 0.1667, 0.2171], ["N", 0.1667, 0.6667, 0.2305], ["N", 0.3333, 1.0, 0.2305], ["N", 0.1667, 0.1667, 0.2305], ["N", 0.3333, 0.5, 0.2305], ["N", 0.5, 0.8333, 0.2305], ["N", 0.5, 0.3333, 0.2305], ["N", 0.6667, 0.6667, 0.2305], ["N", 0.8333, 1.0, 0.2305], ["N", 0.6667, 0.1667, 0.2305], ["N", 0.8333, 0.5, 0.2305], ["N", 0.0, 0.8333, 0.2305], ["N", 1.0, 0.3333, 0.2305], ["H", 0.3333, 1.0, 0.2518], ["H", 0.1667, 0.1667, 0.2518], ["H", 0.3333, 0.5, 0.2518], ["H", 0.5, 0.8333, 0.2518], ["H", 0.6667, 0.6667, 0.2518], ["H", 0.6667, 0.1667, 0.2518], ["H", 0.8333, 0.5, 0.2518], ["H", 0.0, 0.8333, 0.2518], ["H", 1.0, 0.3333, 0.2518], ["O", 0.8111, 0.1135, 0.7164], ["Si", 0.6071, 0.2951, 0.7536], ["O", 0.6548, 0.7527, 0.7729], ["La", 0.8628, 0.224, 0.7605], ["N", 0.2946, 0.5289, 0.9234], ["N", 0.4401, 0.6528, 0.7259], ["Si", 0.0271, 0.8385, 0.6358], ["La", 0.3401, 0.7032, 0.9529], ["N", 0.6665, 0.3315, 0.625], ["La", 0.6321, 0.1573, 0.6995], ["Si", 0.8936, 0.5081, 0.7376], ["N", 0.1615, 0.8195, 0.9593], ["La", 0.7811, 0.8471, 0.9303], ["La", 0.1001, 0.8401, 0.7176], ["N", 0.1559, 0.3226, 0.9616], ["O", 0.4389, 0.0727, 0.8993], ["O", 0.9711, 0.927, 0.8966], ["La", 0.1567, 0.3816, 0.8289], ["Si", 0.0433, 0.6732, 0.7892], ["La", 0.7166, 0.0372, 0.8549], ["N", 0.3585, 0.186, 0.6244], ["O", 0.3566, 0.0131, 0.8164], ["O", 0.9352, 0.0582, 0.7671], ["La", 0.9341, 0.7101, 0.8669], ["O", 0.7081, 0.6361, 0.8452], ["La", 0.028, 0.4595, 0.9022], ["O", 0.4494, 0.5042, 0.9636], ["N", 0.2708, 0.7428, 0.6931], ["O", 0.0573, 0.8125, 0.6673], ["Si", 0.0098, 0.6748, 0.9489], ["N", 0.8215, 0.3526, 0.6714], ["Si", 0.7272, 0.3489, 0.8778], ["O", 0.8581, 0.6612, 0.9602], ["La", 0.3876, 0.1654, 0.8507], ["O", 0.9699, 0.1131, 0.8591], ["O", 0.552, 0.899, 0.695], ["O", 0.5317, 0.3469, 0.6708], ["O", 0.4555, 0.6567, 0.6698], ["N", 0.9222, 0.6137, 0.7095], ["O", 0.2743, 0.4283, 0.7874], ["O", 0.4915, 0.5371, 0.6249], ["O", 0.9156, 0.2446, 0.8128], ["O", 0.2205, 0.8662, 0.8778], ["O", 0.8689, 0.1661, 0.9602], ["Si", 0.3811, 0.9109, 0.8877], ["Si", 0.0387, 0.0914, 0.8868], ["La", 0.7113, 0.6022, 0.7931], ["O", 0.643, 0.9784, 0.7674], ["Si", 0.3087, 0.4069, 0.9426], ["O", 0.2052, 0.554, 0.8656], ["Si", 0.4222, 0.7348, 0.6984], ["O", 0.7203, 0.9078, 0.8167], ["La", 0.6394, 0.0938, 0.9309], ["N", 0.5976, 0.394, 0.8779], ["O", 0.0237, 0.4676, 0.7374], ["O", 0.9977, 0.6565, 0.9154], ["O", 0.6376, 0.6401, 0.9107], ["N", 0.9998, 0.7558, 0.8159], ["O", 0.1701, 0.2246, 0.7371], ["O", 0.502, 0.1015, 0.6564], ["La", 0.2241, 0.0288, 0.9253], ["La", 0.9785, 0.1229, 0.6799], ["O", 0.2025, 0.1398, 0.8835], ["O", 0.0198, 0.1822, 0.9138], ["La", 0.2604, 0.5909, 0.7605], ["O", 0.6257, 0.8139, 0.6263], ["N", 0.7526, 0.3129, 0.9113], ["O", 0.1356, 0.0096, 0.765], ["O", 0.7132, 0.9742, 0.9033], ["La", 0.6052, 0.4333, 0.9263], ["O", 0.6506, 0.2371, 0.7822], ["Si", 0.0168, 0.1722, 0.9488], ["O", 0.6095, 0.8533, 0.9624], ["Si", 0.485, 0.6717, 0.6365], ["O", 0.8724, 0.7086, 0.6256], ["N", 0.7479, 0.3497, 0.7328], ["O", 0.3926, 0.8382, 0.9172], ["Si", 0.6136, 0.8545, 0.7904], ["N", 0.8873, 0.4777, 0.865], ["O", 0.15, 0.8184, 0.6198], ["La", 0.3308, 0.2636, 0.7773], ["N", 0.017, 0.0228, 0.9577], ["O", 0.3509, 0.6855, 0.6238], ["O", 0.1651, 0.2778, 0.6251], ["O", 0.4256, 0.4783, 0.8542], ["N", 0.2047, 0.1558, 0.6732], ["La", 0.0004, 0.9884, 0.8092], ["N", 0.5003, 0.1627, 0.972], ["La", 0.8357, 0.3925, 0.817], ["Si", 0.5093, 0.2439, 0.6438], ["O", 0.5555, 0.3904, 0.822], ["O", 0.2078, 0.181, 0.8197], ["O", 0.3506, 0.2938, 0.9306], ["Si", 0.8156, 0.3262, 0.637], ["O", 0.6698, 0.2206, 0.8542], ["La", 0.3368, 0.3518, 0.6984], ["N", 0.0509, 0.9996, 0.6267], ["O", 0.0184, 0.5357, 0.9607], ["O", 0.8196, 0.1872, 0.6258], ["O", 0.4463, 0.7836, 0.797], ["N", 0.4651, 0.8722, 0.8633], ["La", 0.4407, 0.651, 0.8835], ["N", 0.8924, 0.5773, 0.77], ["O", 0.9589, 0.4677, 0.6247], ["N", 0.0963, 0.5621, 0.8045], ["O", 0.1324, 0.3514, 0.6887], ["N", 0.4628, 0.1572, 0.7391], ["N", 0.9631, 0.9551, 0.7173], ["La", 0.2629, 0.7677, 0.8324], ["Si", 0.5735, 0.4807, 0.8509], ["La", 0.4219, 0.9883, 0.7729], ["O", 0.18, 0.7731, 0.7677], ["La", 0.0677, 0.5069, 0.6853], ["O", 0.5702, 0.4179, 0.7624], ["Si", 0.0502, 0.0622, 0.7444], ["La", 0.7069, 0.8708, 0.7285], ["Si", 0.2017, 0.1592, 0.6383], ["La", 0.3279, 0.8713, 0.6534], ["La", 0.772, 0.5396, 0.6705]]}, "definitions": "The barrier for holes is the channel's valence edge less the insulator's, and that for electrons is the insulator's conduction edge less the channel's. By our own rule, the glass's valence edge passes over one filled level for every 20 anions, which in oxides usually puts it 0.2 to 0.7 eV under the highest, and with nitrogen can put it further. Its conduction edge passes over up to as many empty levels that are spread over fewer than ten atoms.", "run_times": ["r²SCAN and HSE06 on the channel's crystal (4 atoms): 11 s on 16 vCPUs (Intel Xeon).", "melt, quench and vibrations of the glass with PET-MAD, 6 runs (99 atoms): 1,996 to 2,167 s each on 4 vCPUs (AMD EPYC).", "r²SCAN relaxation of the glass in the DFT code, 6 runs (99 atoms): 148 to 774 s each on 16 vCPUs (AMD EPYC, Intel Xeon).", "levels of the glass in the DFT code, once with HSE06 and twice with dielectric-dependent PBE0, 6 runs (99 atoms): 191 to 621 s each on 16 vCPUs (AMD EPYC, Intel Xeon).", "melt and quench of the insulator on the channel with PET-MAD, 10 runs (287 atoms): 774 to 1,277 s each on 16 vCPUs (Intel Xeon).", "r²SCAN relaxation of the stack in the DFT code, 10 runs (377 atoms): 603 to 2,594 s each on 16 vCPUs (AMD EPYC, Intel Xeon)."]}